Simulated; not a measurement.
{"formula": "AgZn2AlS4", "space_group": "I-42m", "property": "point defect", "of": {"defect": "Ni on Zn's site"}, "method": {"name": "HSE06 supercell at one k-point, with the atoms held where r²SCAN left them after a search in PBEsol, and corrected for its size", "program": "VASP 6.6.1, with our DFT code for the band gap and the permittivities, and pydefect 0.10.1 for the correction", "known_error": "Twelve levels of V to Ni in five semiconductors, none an oxide or halide, lay 0.2 eV too near the valence band on average and up to 0.75."}, "notes": ["Charges from +4 to −2 were calculated, in a supercell of 48 atoms whose images lie 10.2 Å apart. There, at one mean-value k-point, away from Γ, VASP relaxed 28 defect structures with PBEsol, and then, with r²SCAN, the best at each charge that the defect held. A relaxation stops, often at its first step in the second functional, once it is predicted to gain under 4 meV more in the first or 8 meV in the second, and that gain is counted. One that runs out of steps may have up to 50 meV left. The size correction (after Kumagai and Oba) uses a static permittivity of 8.1 to 8.3 by axis.", "Where Ni has a partly filled d or f shell, its levels are less sure, since its structures and spins are r²SCAN's, and a hybrid too can misplace such a shell.", "An electron that might trap itself beside it wasn't sought. Only the nearest neighbours are listed, so longer bonds may be left out.", "The remaining notes are on the crystal's structure and ground state.", "r²SCAN puts Cu's and Ag's filled d levels too high, so such a compound's gap is typically 0.6 to 1.1 eV too narrow, and can close."], "caution": "Some of these results are doubtful; see the notes after them.", "values": {"host_band_gap_eV": 3.09, "stable_charges": [0, -1], "transition_levels": [{"charges": "0/-1", "above_valence_band_eV": 2.18, "below_conduction_band_eV": 0.91}]}, "structure": {"cell": {"a": 5.538, "c": 10.63}, "sites": [["Ag", "2a", 0, 0, 0], ["Zn", "4d", 0, 0.5, 0.25], ["Al", "2b", 0, 0, 0.5], ["S", "8i", 0.2292, 0.2292, 0.3711]], "relaxed_in": "r²SCAN", "starting_structure": "a calculated one from the Alexandria database"}, "ground_state": {"method": "r²SCAN", "program": "our DFT code", "energy_above_hull_meV_per_atom": 13, "magnetic_order": "none"}, "notes_on_the_results": {"notes": ["VASP then ran HSE06 on three of the defect's structures and on the perfect cell, with the atoms held. Those are the states that were stable in r²SCAN or might become so, and the hybrid hasn't tested any other charge. The valence-band top is the perfect cell's highest level, moved by r²SCAN's step from its k-point to the true top, and the gap of 3.1 eV is HSE06's by our DFT code.", "As the Fermi level rises through the gap, the defect's charge goes from 0 to −1. (0/−1) lies 2.18 eV above the valence-band top and 0.91 eV below the conduction-band bottom. No positive state was found to be stable in the gap (though the crossing (+1/0) lies only 0.13 eV inside the valence band).", "Counting from the valence-band top, the study from r²SCAN's energies, in the same gap, has (+1/0) at 0.45 eV; (0/−1) at 2.20 eV.", "At a charge of 0, with two unpaired electrons and 87% of the atoms' spin on one Ni, it has 4 S at 2.29 to 2.33 Å, where Zn had 4 S at 2.35 Å. At a charge of −1, with one unpaired electron and 96% of the atoms' spin on one Ni, it has 4 S at 2.30 Å, where Zn had 4 S at 2.35 Å.", "HSE06 often makes so wide a gap too narrow, by a few tenths of an eV or, in the widest, by over 2 eV, so levels may lie further from one edge or both than is given, and one just inside the true gap may be missed."]}, "run_times": {"this_property": ["Our DFT code, r²SCAN single point (8 atoms, 75 k-points): 6 s on 4 vCPUs (AMD EPYC).", "Our DFT code, HSE06 single point with band energies (8 atoms, 75 k-points, bands at 3 k-points): 30 s on 16 vCPUs (AMD EPYC).", "Our DFT code, r²SCAN single point with band energies (8 atoms, 147 k-points, bands at 4 k-points): 8 s on 4 vCPUs (AMD EPYC).", "Our DFT code, r²SCAN DFPT Γ-point phonons, permittivity and Born charges with their ground state (8 atoms, 5×5×5 k-mesh, further k-points of its own for the field's response): 22 s on 16 vCPUs (AMD EPYC).", "pydefect, finite-size charge corrections, 34 runs: 1 to 3 s each on 4 vCPUs (AMD EPYC), summing to 80 s.", "Its runs, timed or not, include those on the perfect crystal, and the semilocal search for the defect's structures."]}}